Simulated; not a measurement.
{"formula": "Sr2ZnF6", "space_group": "Cmce", "property": "lattice thermal conductivity", "of": {"temperature_K": 300}, "method": {"name": "harmonic phonons by finite displacements in r²SCAN", "program": "Our DFT code for the forces and phonopy 4.13 for the interpolation, with our own scripts for the force constants and sums", "known_error": "In our tests of r²SCAN, 11 of 136 crystals with a measured structure had an imaginary mode, and in 7 crystals whose lowest mode was at 20i to 73i cm⁻¹, VASP's lay within 9 cm⁻¹ of it."}, "notes": ["The remaining notes are on the crystal's structure and ground state.", "The gap of a halide in r²SCAN is typically 25 to 35% too narrow, by our tests."], "caution": "Some of these results are doubtful; see the notes after them.", "values": {"conductivity_W_per_m_K": null}, "structure": {"cell": {"a": 5.466, "b": 15.97, "c": 5.764}, "sites": [["Sr", "8f", 0, 0.1586, 0.4989], ["Zn", "4a", 0, 0, 0], ["F", "8e", 0.25, 0.0414, 0.25], ["F", "8e", 0.25, 0.2428, 0.25], ["F", "8f", 0, 0.1147, 0.8986]], "relaxed_in": "r²SCAN", "starting_structure": "a calculated one from the Alexandria database"}, "ground_state": {"method": "r²SCAN", "program": "our DFT code", "energy_above_hull_meV_per_atom": 31, "magnetic_order": "none"}, "notes_on_the_results": {"notes": ["No conductivity was calculated, since the Boltzmann equation needs every phonon to be real.", "There are imaginary modes at 2 of the 6 wavevectors that were calculated. The lowest calculated mode is 65i cm⁻¹ at Γ. It has 89% of its kinetic energy on F and 11% on Sr. F moves furthest. So the crystal would distort at 0 K, unless zero-point motion prevents it. Heat can make such a structure stable, which harmonic phonons can't show."]}, "run_times": {"this_property": ["Our DFT code, r²SCAN single point, 21 runs (18 atoms, 48 k-points): 17 to 22 s each on 4 vCPUs (AMD EPYC), summing to 7.0 min.", "Our DFT code, r²SCAN single point, 55 runs (36 atoms, 24 k-points): 11 to 16 s each on 16 vCPUs (AMD EPYC), summing to 13 min.", "Our DFT code, r²SCAN DFPT permittivity and Born charges with their ground state (18 atoms, 36 k-points, further k-points of its own for the field's response): 17 s on 16 vCPUs (AMD EPYC).", "phonopy, phonon spectrum and thermal properties from given force constants (18 atoms): 5 s on 4 vCPUs (AMD EPYC).", "phonopy, phonon density of states from given force constants (18 atoms): 3 s on 4 vCPUs (AMD EPYC).", "Together these used 3.9 vCPU-hours."]}}